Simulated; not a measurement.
{"formula": "BaMg2Sb2", "space_group": "I4/mmm", "property": "band gap under pressure", "method": {"name": "r²SCAN+rVV10, from cells of slightly less and more volume with the shape and atoms relaxed, at 0 K", "program": "dft", "known_error": "In our tests of r²SCAN on nine mostly stiff crystals without moments, the gap's dE/d ln V was on average 1.0 eV from the measured one and its dE/dP 7 meV per GPa, though a soft crystal's error per GPa can be many times that."}, "notes": ["The slopes leave out spin–orbit coupling, which can change them.", "The remaining notes are on the crystal's structure and ground state.", "Without spin–orbit coupling, a narrow gap in r²SCAN+rVV10 of a compound of Sb, Te, Hg or Tl can be too wide as well as too narrow."], "values": {"gap_slope_with_pressure_meV_per_GPa": -59.6, "gap_slope_with_log_volume_eV": 2.26, "least_direct_gap_slope_with_log_volume_eV": 2.81, "hydrostatic_bulk_modulus_GPa": 38.0}, "structure": {"cell": {"a": 4.55, "c": 14.722}, "sites": [["Ba", "2a", 0, 0, 0], ["Mg", "4d", 0, 0.5, 0.25], ["Sb", "4e", 0, 0, 0.3685]], "relaxed_in": "r²SCAN+rVV10", "starting_structure": "a calculated one from the Open Quantum Materials Database"}, "ground_state": {"method": "r²SCAN+rVV10", "program": "dft", "energy_above_hull_meV_per_atom": 37, "band_gap_eV": 0.68, "band_gap_with_spin_orbit_eV": 0.61, "magnetic_order": "none"}, "notes_on_the_results": {"notes": ["With 2% less and more volume (steps of 0.02 in ln V), and the shape and atoms relaxed, the pressure changes by +0.79 and −0.73 GPa, which is a bulk modulus of 38.0 GPa. Each 1% of volume changes a by 0.31% and c by 0.38%.", "The r²SCAN+rVV10 gap changes by −47 meV when squeezed and by +44 meV when stretched, so dE/d ln V is 2.26 eV and dE/dP is −59.6 meV per GPa.", "The least direct gap changes by −57 meV when squeezed and by +55 meV when stretched, so its dE/d ln V is 2.81 eV and its dE/dP is −73.9 meV per GPa.", "The remaining notes are on the crystal's structure and ground state.", "The crystal lies 37 meV per atom above another structure of this formula, a measured one (COD 7221202) in space group P-3m1."]}, "run_times": {"this_property": ["r²SCAN+rVV10 relaxation in a fixed cell, 5 runs (5 atoms, 243 k-points): from 7 s (1 step) to 14 s (2 steps) on 4 vCPUs (AMD EPYC), summing to 54 s.", "r²SCAN+rVV10 single point with band energies, 3 runs (5 atoms, 147 k-points, bands at 42 k-points): 10 to 11 s each on 4 vCPUs (AMD EPYC), summing to 31 s.", "Together these used 5.7 vCPU-minutes."]}}